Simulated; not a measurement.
{"formula": "CaZn6Al", "space_group": "P4/mmm", "property": "relaxed structure and formation energy", "method": {"name": "r²SCAN", "program": "dft", "known_error": "On alloys and other crystals with few anions or none in our tests, it missed measured formation enthalpies by 0.05 eV per atom and volumes by 1.5% on average. Its competing phases and elements may have used any of our builds. Put on one zero, their energies agreed within 0.13 meV per atom in nine of ten, but about one magnetic run in fifty ended in another state."}, "notes": ["A learned potential took the relaxation's first steps, and DFT finished it. No distortion of lower symmetry was looked for, except any that an order of spins or orbitals brings, so the crystal may be unstable against one.", "The hull is built from a list of measured and predicted phases of these elements, in the same method. Most of those were relaxed by a learned potential and then loosely by DFT, which in a few left the potential's cell as it was.", "The states at the Fermi level are averaged over about 0.1 eV.", "A label such as Zn1 counts that element's sites, in the structure's order.", "The formation energy is relative to fcc Ca, hcp Zn and fcc Al.", "Our list of phases has no other structure of this formula, so none was compared."], "values": {"formation_energy_eV_per_atom": -0.116, "energy_above_hull_meV_per_atom": 134, "cohesive_energy_eV_per_atom": 1.93, "band_gap_eV": 0.0, "states_at_fermi_level_per_eV_per_atom": 0.34, "unenhanced_sommerfeld_coefficient_mJ_per_K2_per_mol_of_atoms": 0.8, "density_g_per_cm3": 5.26, "volume_Å3_per_atom": 18.12, "magnetic_order": "none", "dimensions_of_bonding": 3, "is_polar": false, "nearest_neighbours_Å": {"Zn–Zn": 2.46, "Zn–Al": 2.56, "Ca–Zn": 3.2}, "neighbours": {"Ca": "16 Zn (8 at 3.20 and 8 at 3.39 Å)", "Zn1": "5 Zn (1 at 2.46 and 4 at 2.54 Å) and 4 Ca at 3.20 Å", "Zn2": "7 Zn (2 at 2.54, 4 at 2.95 and 1 at 2.97 Å), 2 Al at 2.56 Å and 2 Ca at 3.39 Å", "Al": "8 Zn at 2.56 Å [cube]"}, "lowest_mixture_of_other_formulas": [{"formula": "Ca4Zn51", "space_group": "R-3", "share_of_atoms": 0.554, "formation_energy_eV_per_atom": -0.196, "structure_is_from": "the Materials Project"}, {"formula": "CaZn2Al2", "space_group": "I4/mmm", "share_of_atoms": 0.312, "formation_energy_eV_per_atom": -0.338, "structure_is_from": "the Materials Project"}, {"formula": "CaZn5", "space_group": "P6/mmm", "share_of_atoms": 0.133, "formation_energy_eV_per_atom": -0.263, "structure_is_from": "the Materials Project"}], "energy_above_that_mixture_meV_per_atom": 134}, "structure": {"cell": {"a": 4.177, "c": 8.304}, "sites": [["Ca", "1a", 0, 0, 0], ["Zn", "2h", 0.5, 0.5, 0.1479], ["Zn", "4i", 0, 0.5, 0.3211], ["Al", "1b", 0, 0, 0.5]], "relaxed_in": "r²SCAN", "before_relaxation": {"source": "a calculated one from the Alexandria database", "space_group": "P4/mmm", "cell": {"a": 4.198, "c": 8.545}, "sites": [["Ca", "1a", 0, 0, 0], ["Zn", "2h", 0.5, 0.5, 0.1449], ["Zn", "4i", 0, 0.5, 0.3192], ["Al", "1b", 0, 0, 0.5]]}}, "notes_on_the_results": {"notes": ["No lower state came from starting with parallel spins."]}, "run_times": {"relaxation_and_ground_state": ["The learned potential PET-MAD, first guess at the structure, which DFT may not use (8 atoms): 12 s on 4 vCPUs (AMD EPYC).", "r²SCAN single point, 5 runs (8 atoms): from 6 s (216 k-points, spin-polarised, light settings) to 14 s (576 k-points) on 4 vCPUs, summing to 54 s.", "r²SCAN relaxation (8 atoms, 294 k-points, 8 steps): 13 s on 4 vCPUs (AMD EPYC).", "r²SCAN single point with band energies (8 atoms, 294 k-points, bands at 160 k-points): 8 s on 4 vCPUs (AMD EPYC).", "Together these used 5.8 vCPU-minutes."]}}